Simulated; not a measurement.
{"formula": "C12H18MnO14S2", "space_group": "P-1", "property": "magnetocrystalline anisotropy and orbital moments", "method": {"name": "r²SCAN with spin–orbit coupling, in the projected form, by second variation", "program": "dft", "known_error": "On insulators with first-row d³ or high-spin d⁵ ions in our tests, it missed the measured anisotropy by up to 0.35 meV per magnetic atom. On eight of those in the DFT code, second variation missed by up to 0.13 meV, which was half of that crystal's measured value, and gave the wrong sign for one with a tiny anisotropy. r²SCAN has no unique form for spins that can tilt. On 60 random magnets with small cells, in the DFT code but with older PAW data and coarser k-meshes, the spin–orbit part in its multicollinear form, which we trust less, differed from the projected form's by a median of 21%, and had the other sign for 6. In the projected form, second variation came within 10% of self-consistent runs for 56 of the 58 of those that had both."}, "notes": ["These values belong to the calculated collinear order, which may well not be the real one, and another order would have others.", "The anisotropy is for 0 K, and includes the dipolar energy.", "The remaining notes are on the crystal's structure and ground state.", "In our tests on oxides of divalent Mn or Ni, the gap in r²SCAN with a U was mostly too narrow, by up to 1.8 eV.", "r²SCAN+U+rVV10 can choose the wrong magnetic order, or give one to a crystal that really has none."], "caution": "Some of these results are doubtful; see the notes after them.", "structure": {"cell": {"a": 6.432, "b": 8.048, "c": 9.721, "alpha": 65.9, "beta": 86.64, "gamma": 79.98}, "sites": [["Mn", "1a", 0, 0, 0], ["H", "2i", -0.0042, 0.4672, 0.7415], ["H", "2i", 0.0759, 0.0703, 0.2548], ["H", "2i", 0.1243, 0.0321, 0.7074], ["H", "2i", 0.2422, 0.55, 0.9009], ["H", "2i", 0.3315, 0.1746, 0.0144], ["H", "2i", 0.3053, 0.74, 0.1816], ["H", "2i", 0.2906, 0.1583, 0.4319], ["H", "2i", 0.3227, 0.7155, 0.031], ["H", "2i", 0.3595, 0.1476, 0.8612], ["C", "2i", 0.1257, 0.5429, 0.6997], ["C", "2i", 0.2558, 0.5872, 0.7811], ["C", "2i", 0.3997, 0.7119, 0.5418], ["C", "2i", 0.4133, 0.6847, 0.6925], ["C", "2i", 0.4383, 0.2509, 0.2371], ["C", "2i", 0.4715, 0.2027, 0.5912], ["O", "2i", 0.0248, 0.9754, 0.786], ["O", "2i", 0.2216, 0.7262, 0.1072], ["O", "2i", 0.269, 0.1283, 0.9502], ["O", "2i", 0.2837, 0.1731, 0.3159], ["O", "2i", 0.3116, 0.1374, 0.5741], ["O", "2i", 0.4614, 0.2712, 0.1044], ["O", "2i", 0.4774, 0.8012, 0.2855], ["S", "2i", 0.1917, 0.6207, 0.5147]], "relaxed_in": "r²SCAN+U+rVV10 (U = 1.7 eV on Mn)", "starting_structure": "a measured one from the Crystallography Open Database"}, "values": {"anisotropy_constant_MJ_per_m3": 0.0031, "anisotropy_energy_meV_per_magnetic_atom": 0.0088, "easy_axis": "[1 0.37 −0.07]", "hard_axis": "[−0.61 1 −0.44]", "direction_is_clear_of_the_known_error": false, "spin_magnetisation_T": 0.13}, "ground_state": {"method": "r²SCAN+U+rVV10", "program": "dft", "energy_above_hull_meV_per_atom": 106, "magnetic_order": "ferromagnetic", "kind_of_order_is_decided_in_this_method": false}, "notes_on_the_results": {"notes": ["Spin–orbit coupling is added to the collinear state by second variation. In r²SCAN the spin moments within atomic spheres are Mn 4.22 μB. This calculation leaves out the U, so its moments and gap differ from the ground state's. Without spin–orbit coupling, and on a rough k-mesh, the gap is about 1.3 eV.", "The easiest direction comes out as [1 0.37 −0.07]. Spins along [−0.30 0.13 1] cost 0.0088 meV per magnetic atom more, and along [−0.61 1 −0.44], the hardest, 0.0452. The barrier between the first two is K = 0.0031 MJ/m³. K is less than semilocal functionals usually miss by in an insulator, so which direction is easier isn't settled.", "In meV per magnetic atom, the energy along [−0.30 0.13 1] less that along [1 0.37 −0.07] is made of −0.0019 from spin–orbit coupling in second variation and +0.0106 from the dipolar fields between the atoms (without a sample's shape). Half the change in each element's spin–orbit energy is Mn +0.0023, H +0.0000, C +0.0000, O −0.0037, S +0.0000. That splits what two elements cause together equally between them, and would add up to the first part if second order were exact.", "Orbital moments projected on orthogonalised (Löwdin) atomic orbitals are all under 0.002 μB.", "The anisotropy field 2|K|/M would be 0.060 T and the hardness 0.48, but no field, magnetic hardness or energy product is given as a value, since K's sign isn't settled.", "The dipolar part is summed over the spin density of the run without spin–orbit coupling. It leaves out each atom's field on itself, taking an atom to be all the points that lie nearest to it. With touching spheres as the atoms, it would be +0.0055 meV per magnetic atom, in place of +0.0106.", "In its projected form, r²SCAN sees the spin density only along the direction that is being tested, so a tilt of the spins away from that direction has no exchange field.", "The finest k-mesh has 192 points, with a smearing of 0.05 eV. The directions are compared by their free energies at that smearing. The PAW data and the cutoff, of 594 eV, are the defaults of the DFT code.", "The remaining notes are on the crystal's structure and ground state.", "Its volume ends 8% smaller than in the measured structure from which it began. The calculation leaves out thermal and zero-point expansion.", "The magnetic order is undecided, since the lowest states are too close to rank with confidence."]}, "run_times": {"this_property": ["r²SCAN single point (47 atoms, 24 k-points, spin-polarised): 45 s on 4 vCPUs (Intel Xeon).", "NumPy and SciPy, dipolar sum over the spin density: 76 s on 4 vCPUs (Intel Xeon).", "r²SCAN single point with force-theorem magnetic anisotropy, continued from the converged state, 2 runs (47 atoms, 24 k-points, spin-polarised): 2.1 min and 6.6 min (192-point k-mesh for the non-self-consistent bands) on 4 vCPUs (Intel Xeon).", "Together these used 43 vCPU-minutes."]}}